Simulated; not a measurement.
{"formula": "La3Te4", "space_group": "I-43d", "property": "the band gap in LAK, TASK, mTASK or HLE17, semilocal stand-ins for a hybrid", "method": {"name": "a meta-GGA made for gaps, starting from the crystal as relaxed in r²SCAN+rVV10", "program": "VASP 6.6.1", "settings": {"functional": "LAK"}, "run_in": "LAK", "in_general": "Each meta-GGA is self-consistent on the ground state's structure and magnetic order, without spin–orbit coupling. In our tests against measured gaps, mean errors for s–p semiconductors and wide-gap insulators were: TASK +0.1 and −0.5 eV, mTASK +0.4 and +0.5, LAK −0.2 and −2.4, HLE17 −0.3 and −1.7, and r²SCAN −0.6 and −2.5. All were low for oxides with empty d shells, and TASK averaged −0.7 in oxides and fluorides. VASP gives the levels, and our own scripts find the band edges. Any check in GPAW calls Libxc through a wrapper of our own for LAK and HLE17, and makes some of its PAW files afresh."}, "values": {"band_gap_in_LAK_in_eV": 0, "excess_of_the_least_direct_gap_over_the_band_gap_in_LAK_in_eV": null}, "structure": {"cell": {"a": 9.658}, "sites": [["La", "12a", 0.375, 0, 0.25], ["Te", "16c", 0.0755, 0.0755, 0.0755]], "relaxed_in": "r²SCAN+rVV10", "starting_structure": "a measured one from the Crystallography Open Database"}, "notes_on_the_results": {"notes": ["Band gap in LAK, by VASP, on the structure that r²SCAN+rVV10 gave: none, so it is a metal.", "Band gap in r²SCAN+rVV10 itself, by our DFT code in the ground state: none, so it is a metal."]}, "run_times": {"this_calculation": ["VASP, LAK ground state and band-edge search (14 atoms, 4×4×4 k-mesh): 14 min on 16 vCPUs (AMD EPYC)."]}}